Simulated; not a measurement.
{"formula": "La3Pt7Si4", "space_group": "C2/m", "property": "electric field gradients and quadrupole couplings", "method": {"name": "r²SCAN", "program": "dft", "known_error": "These runs use's own PAW data, which differ from the ground state's."}, "notes": ["The gradients are for atoms at rest. Vzz is the tensor's principal value of largest size. A coupling is the size of eQVzz/h, for the isotope's tabulated quadrupole moment Q (Stone, IAEA, INDC(NDS)-0833, 2021). A site's number counts its element's sites in the structure's order.", "Spin–orbit coupling is left out, which can move the gradients at and beside Pt. In our tests it moved some heavy elements' by next to nothing, and Bi's in Bi₂Se₃ by over half."], "caution": "Some of these results are doubtful; see the notes after them.", "values": {"sites": {"La1": {"Vzz_1e21_V_per_m2": -16.3, "asymmetry": 0.04, "isotope": "139La", "quadrupole_coupling_size_MHz": 81.4, "highest_NQR_line_MHz": 17.4}, "La2": {"Vzz_1e21_V_per_m2": 6.24, "asymmetry": 0.54, "isotope": "139La", "quadrupole_coupling_size_MHz": 31.1, "highest_NQR_line_MHz": 6.45}, "Pt1": {"Vzz_1e21_V_per_m2": -41.4, "asymmetry": 0.28, "Vzz_axis": "towards a neighbouring Si"}, "Pt2": {"Vzz_1e21_V_per_m2": 13.5, "asymmetry": 0.22, "Vzz_axis": "at 69° to its shortest bond (to Si)"}, "Pt3": {"Vzz_1e21_V_per_m2": 14.0, "asymmetry": 0.88, "Vzz_axis": "along b"}, "Pt4": {"Vzz_1e21_V_per_m2": -15.6, "asymmetry": 0.68, "Vzz_axis": "at 28° to its shortest bond (to Si)"}, "Si1": {"Vzz_1e21_V_per_m2": -1.49, "asymmetry": 0.01}, "Si2": {"Vzz_1e21_V_per_m2": 1.23, "asymmetry": 0.16}}}, "structure": {"cell": {"a": 15.967, "b": 4.138, "c": 9.776, "beta": 126.71}, "sites": [["La", "2a", 0, 0, 0], ["La", "4i", 0.3311, 0, 0.3335], ["Pt", "2c", 0, 0, 0.5], ["Pt", "4i", 0.1707, 0, 0.4138], ["Pt", "4i", 0.3025, 0, 0.9528], ["Pt", "4i", 0.4926, 0, 0.7455], ["Si", "4i", 0.109, 0, 0.8256], ["Si", "4i", 0.3301, 0, 0.7187]], "relaxed_in": "r²SCAN", "starting_structure": "a calculated one from the Alexandria database"}, "ground_state": {"method": "r²SCAN", "program": "dft", "energy_above_hull_meV_per_atom": 126, "magnetic_order": "none"}, "notes_on_the_results": {"notes": ["By Löwdin's projections in the DFT code, Pt1's d orbitals hold 9.00 electrons, and dxy + dx²−y² − (dxz + dyz)/2 − dz² is +0.15, with z along the axis of Vzz; Pt3's d orbitals hold 8.98 electrons, and dxy + dx²−y² − (dxz + dyz)/2 − dz² is −0.07, with z along the axis of Vzz; Pt4's d orbitals hold 8.97 electrons, and dxy + dx²−y² − (dxz + dyz)/2 − dz² is +0.06, with z along the axis of Vzz. These counts move charge from anions to cations, so they compare only between sites with like neighbours, and to about 0.03 electron. A positive imbalance makes Vzz more positive, but uneven p orbitals, which aren't counted, often outweigh it.", "The gradient at Pt1, Pt2, Pt3 and Pt4 is what is left of large parts that cancel.", "At La1, La2, Si1 and Si2, a coarser mesh of k-points may change the gradient by up to a quarter, or by 0.04 × 10²¹ V/m² where it is small.", "We haven't compared a gradient at Pt1, Pt2, Pt3 and Pt4 with measurement, so the known error doesn't cover it.", "Where the asymmetry is near 1, Vzz's sign and axis say little."]}, "run_times": {"this_property": ["r²SCAN single point with electric field gradients (14 atoms, 675 k-points): 4.8 min on 4 vCPUs (Intel Xeon).", "r²SCAN single point with electric field gradients on a coarser k-mesh as a check (14 atoms, 375 k-points): 73 s on 4 vCPUs (Intel Xeon).", "r²SCAN single point (14 atoms, 375 k-points): 35 s on 16 vCPUs (Intel Xeon).", "Together these used 33 vCPU-minutes."]}}